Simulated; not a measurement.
{"formula": "RbPuO(AsO4)", "space_group": "C2/c", "property": "electric field gradients and quadrupole couplings", "method": {"name": "r²SCAN+U (U = 1 eV on Pu)", "program": "dft", "known_error": "In our tests on 74 crystals, none a known magnet or with a U, 83 quadrupole couplings lay typically 10% from the measured ones, but small ones can be far off, and in four salts with nearly degenerate d orbitals Fe's Mössbauer splittings were mostly 1.6 to 3 times too large."}, "notes": ["The gradients are for atoms at rest. Vzz is the tensor's principal value of largest size. A coupling is the size of eQVzz/h, for the isotope's tabulated quadrupole moment Q (Stone, IAEA, INDC(NDS)-0833, 2021). A site's number counts its element's sites in the structure's order.", "Spin–orbit coupling is left out, which can move the gradients at and beside Pu. In our tests it moved some heavy elements' by next to nothing, and Bi's in Bi₂Se₃ by over half.", "The gradients are those of the magnetic state, whose order, uneven filling of the orbitals or slight distortion can give a site a gradient or an asymmetry that the structure's symmetry forbids. Where it makes a site's atoms differ, the largest is given. An NQR line leaves out the hyperfine field of that order, which would split it.", "The remaining notes are on the crystal's structure and ground state.", "r²SCAN+U can choose the wrong magnetic order, or give one to a crystal that really has none."], "caution": "The crystal's structure or ground state is in some doubt; see the notes after the results.", "values": {"sites": {"Rb": {"Vzz_1e21_V_per_m2": -5.65, "asymmetry": 0.63, "isotope": "87Rb", "quadrupole_coupling_size_MHz": 18.2, "highest_NQR_line_MHz": 9.71}, "Pu": {"Vzz_1e21_V_per_m2": null}, "As": {"Vzz_1e21_V_per_m2": -1.09, "asymmetry": 0.78, "Vzz_axis": "along b", "isotope": "75As", "quadrupole_coupling_size_MHz": 8.19, "highest_NQR_line_MHz": 4.49}, "O1": {"Vzz_1e21_V_per_m2": 2.17, "asymmetry": 0.71, "isotope": "17O", "quadrupole_coupling_size_MHz": 1.34, "highest_NQR_line_MHz": 0.373}, "O2": {"Vzz_1e21_V_per_m2": 12.9, "asymmetry": 0.11, "isotope": "17O", "quadrupole_coupling_size_MHz": 7.99, "highest_NQR_line_MHz": 2.39}, "O3": {"Vzz_1e21_V_per_m2": 13.2, "asymmetry": 0.06, "isotope": "17O", "quadrupole_coupling_size_MHz": 8.19, "highest_NQR_line_MHz": 2.46}}}, "structure": {"cell": {"a": 7.514, "b": 10.011, "c": 7.964, "beta": 115.61}, "sites": [["Rb", "4e", 0, 0.3354, 0.25], ["Pu", "4a", 0, 0, 0], ["As", "4e", 0, 0.6888, 0.25], ["O", "4e", 0, 0.0623, 0.25], ["O", "8f", 0.084, 0.2135, 0.625], ["O", "8f", 0.1821, 0.4125, 0.8953]], "relaxed_in": "r²SCAN+U (U = 1 eV on Pu)", "starting_structure": "a calculated one from the Alexandria database"}, "ground_state": {"method": "r²SCAN+U", "program": "dft", "energy_above_hull_meV_per_atom": 31, "magnetic_order": "ferromagnetic", "kind_of_order_is_decided_in_this_method": false}, "notes_on_the_results": {"notes": ["In 10²¹ V/m², Vzz comes out as +48.7 (asymmetry 0.46) at Pu. That isn't given as a value, since the f shell may be partly filled, and this calculation can't be relied on for which of its orbitals are filled.", "By Löwdin's projections, As's p orbital along the axis of Vzz holds 0.66 electrons, and the two across it 0.66 each on average. These counts move charge from anions to cations, so they compare only between sites with like neighbours, and to about 0.03 electron. In our tests an imbalance of under 0.2 electron followed the gradient poorly.", "The remaining notes are on the crystal's structure and ground state.", "The ground state's moments on plutonium are the spins alone, without the orbital moments that spin–orbit coupling brings. The real moments on plutonium, and their order, may be quite different, or they may vanish.", "The magnetic order is undecided, since the lowest states are too close to rank with confidence.", "The electrons with a U may settle in several states, and this is the lowest that a search found in this cell."]}, "run_times": {"this_property": ["r²SCAN+U single point with electric field gradients (16 atoms, 180 k-points, spin-polarised): 66 s on 16 vCPUs (Intel Xeon).", "r²SCAN+U single point (16 atoms, 180 k-points, spin-polarised): 1.9 min on 16 vCPUs (Intel Xeon).", "Together these used 48 vCPU-minutes."]}}